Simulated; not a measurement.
{"formula": "C28H16Cd2N4O8", "space_group": "P-1", "property": "electric field gradients and quadrupole couplings", "method": {"name": "r²SCAN+rVV10", "program": "dft", "known_error": "In our tests on 74 crystals, 83 quadrupole couplings of various elements lay typically 10% from the measured ones, and within 25% four times in five, though small ones can be far off."}, "notes": ["The gradients are for atoms at rest. Vzz is the tensor's principal value of largest size. A coupling is the size of eQVzz/h, for the isotope's tabulated quadrupole moment Q (Stone, IAEA, INDC(NDS)-0833, 2021). A site's number counts its element's sites in the structure's order.", "Our tests had no ²H, and no ¹⁴N in a molecule. Where water or a CH₃, NH₃ or NH₄ group turns, a measured coupling is an average, and can be far smaller.", "The remaining notes are on the crystal's structure and ground state.", "The gap in r²SCAN+rVV10 is typically 20 to 30% too narrow, by our tests."], "caution": "The crystal's structure or ground state is in some doubt; see the notes after the results.", "structure": {"cell": {"a": 7.612, "b": 9.493, "c": 9.902, "alpha": 102.28, "beta": 74.65, "gamma": 67.2}, "sites": [["N", "2i", 0.0823, 0.1822, 0.1285], ["N", "2i", 0.2766, 0.0321, 0.2249], ["H", "2i", -0.0025, 0.0255, 0.2293], ["H", "2i", 0.1103, 0.2724, 0.8908], ["H", "2i", 0.1699, 0.5686, 0.169], ["H", "2i", 0.3188, 0.7236, 0.7225], ["H", "2i", 0.3084, 0.5199, 0.5125], ["H", "2i", 0.2656, 0.2964, 0.0556], ["H", "2i", 0.3978, 0.4343, 0.2149], ["H", "2i", 0.4925, 0.889, 0.8194], ["Cd", "2i", 0.3496, 0.9289, 0.3968], ["C", "2i", 0.0341, 0.6275, 0.4714], ["C", "2i", 0.0456, 0.6919, 0.0367], ["C", "2i", 0.0819, 0.7586, 0.4382], ["C", "2i", 0.0851, 0.7359, 0.9112], ["C", "2i", 0.1048, 0.0724, 0.1988], ["C", "2i", 0.1415, 0.3831, 0.5367], ["C", "2i", 0.1725, 0.5104, 0.5081], ["C", "2i", 0.2082, 0.6004, 0.0706], ["C", "2i", 0.2866, 0.6919, 0.8222], ["C", "2i", 0.2487, 0.2128, 0.1098], ["C", "2i", 0.3083, 0.2622, 0.5676], ["C", "2i", 0.3666, 0.1198, 0.1706], ["C", "2i", 0.4136, 0.5507, 0.9822], ["C", "2i", 0.4474, 0.6009, 0.8585], ["O", "2i", 0.0463, 0.1306, 0.5885], ["O", "2i", 0.254, 0.7451, 0.4366], ["O", "2i", 0.3105, 0.2914, 0.696], ["O", "2i", 0.4549, 0.1391, 0.4546]], "relaxed_in": "r²SCAN+rVV10", "starting_structure": "a measured one from the Crystallography Open Database"}, "values": {"sites": {"N1": {"Vzz_1e21_V_per_m2": -4.58, "asymmetry": 0.12, "Vzz_axis": "at 86° to its shortest bond (to C)", "isotope": "14N", "quadrupole_coupling_size_MHz": 2.26, "highest_NQR_line_MHz": 1.76}, "N2": {"Vzz_1e21_V_per_m2": -4.93, "asymmetry": 0.49, "Vzz_axis": "at 53° to its shortest bond (to C)", "isotope": "14N", "quadrupole_coupling_size_MHz": 2.44, "highest_NQR_line_MHz": 2.12}, "H1": {"Vzz_1e21_V_per_m2": 2.85, "asymmetry": 0.1, "isotope": "2H", "quadrupole_coupling_size_MHz": 0.197, "highest_NQR_line_MHz": 0.153}, "H2": {"Vzz_1e21_V_per_m2": 2.78, "asymmetry": 0.07, "isotope": "2H", "quadrupole_coupling_size_MHz": 0.192, "highest_NQR_line_MHz": 0.147}, "H3": {"Vzz_1e21_V_per_m2": 2.92, "asymmetry": 0.06, "isotope": "2H", "quadrupole_coupling_size_MHz": 0.202, "highest_NQR_line_MHz": 0.154}, "H4": {"Vzz_1e21_V_per_m2": 2.8, "asymmetry": 0.07, "isotope": "2H", "quadrupole_coupling_size_MHz": 0.193, "highest_NQR_line_MHz": 0.148}, "H5": {"Vzz_1e21_V_per_m2": 2.85, "asymmetry": 0.04, "isotope": "2H", "quadrupole_coupling_size_MHz": 0.197, "highest_NQR_line_MHz": 0.15}, "H6": {"Vzz_1e21_V_per_m2": 2.96, "asymmetry": 0.1, "isotope": "2H", "quadrupole_coupling_size_MHz": 0.205, "highest_NQR_line_MHz": 0.159}, "H7": {"Vzz_1e21_V_per_m2": 2.91, "asymmetry": 0.08, "isotope": "2H", "quadrupole_coupling_size_MHz": 0.201, "highest_NQR_line_MHz": 0.155}, "H8": {"Vzz_1e21_V_per_m2": 2.99, "asymmetry": 0.09, "isotope": "2H", "quadrupole_coupling_size_MHz": 0.206, "highest_NQR_line_MHz": 0.159}, "Cd": {"Vzz_1e21_V_per_m2": -8.78, "asymmetry": 0.5}, "C1": {"Vzz_1e21_V_per_m2": 2.4, "asymmetry": 0.34}, "C2": {"Vzz_1e21_V_per_m2": 2.85, "asymmetry": 0.25}, "C3": {"Vzz_1e21_V_per_m2": 3.65, "asymmetry": 0.26}, "C4": {"Vzz_1e21_V_per_m2": -3.13, "asymmetry": 0.41}, "C5": {"Vzz_1e21_V_per_m2": -2.04, "asymmetry": 0.28}, "C6": {"Vzz_1e21_V_per_m2": 2.72, "asymmetry": 0.31}, "C7": {"Vzz_1e21_V_per_m2": 3.04, "asymmetry": 0.09}, "C8": {"Vzz_1e21_V_per_m2": 2.9, "asymmetry": 0.1}, "C9": {"Vzz_1e21_V_per_m2": 2.48, "asymmetry": 0.26}, "C10": {"Vzz_1e21_V_per_m2": -2.44, "asymmetry": 0.78}, "C11": {"Vzz_1e21_V_per_m2": 3.85, "asymmetry": 0.29}, "C12": {"Vzz_1e21_V_per_m2": -2.21, "asymmetry": 0.12}, "C13": {"Vzz_1e21_V_per_m2": 2.6, "asymmetry": 0.39}, "C14": {"Vzz_1e21_V_per_m2": 2.87, "asymmetry": 0.04}, "O1": {"Vzz_1e21_V_per_m2": -13.7, "asymmetry": 0.49, "isotope": "17O", "quadrupole_coupling_size_MHz": 8.51, "highest_NQR_line_MHz": 2.45}, "O2": {"Vzz_1e21_V_per_m2": -11.3, "asymmetry": 0.72, "isotope": "17O", "quadrupole_coupling_size_MHz": 6.99, "highest_NQR_line_MHz": 1.94}, "O3": {"Vzz_1e21_V_per_m2": -11.0, "asymmetry": 0.55, "isotope": "17O", "quadrupole_coupling_size_MHz": 6.82, "highest_NQR_line_MHz": 1.94}, "O4": {"Vzz_1e21_V_per_m2": -11.1, "asymmetry": 0.77, "isotope": "17O", "quadrupole_coupling_size_MHz": 6.9, "highest_NQR_line_MHz": 1.9}}}, "ground_state": {"method": "r²SCAN+rVV10", "program": "dft", "energy_above_hull_meV_per_atom": 205, "magnetic_order": "none"}, "notes_on_the_results": {"notes": ["By Löwdin's projections, N1's p orbital along the axis of Vzz holds 1.45 electrons, and the two across it 1.20 each on average; N2's p orbital along the axis of Vzz holds 1.55 electrons, and the two across it 1.23 each on average. These counts move charge from anions to cations, so they compare only between sites with like neighbours, and to about 0.03 electron. In our tests such counts followed large changes of a gradient, but not always those of about 10%.", "The remaining notes are on the crystal's structure and ground state.", "The crystal's relaxation moved far from the starting structure.", "Its volume ends 9% smaller than in the measured structure from which it began."]}, "run_times": {"this_property": ["r²SCAN+rVV10 single point with electric field gradients (58 atoms, 80 k-points): 30 s on 16 vCPUs (AMD EPYC).", "r²SCAN+rVV10 single point (58 atoms, 80 k-points): 64 s on 16 vCPUs (AMD EPYC).", "Together these used 25 vCPU-minutes."]}}